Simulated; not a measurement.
{"formula": "MgAg4Ga2", "space_group": "Fddd", "property": "plasma frequency and Fermi velocity", "method": {"name": "r²SCAN", "program": "The DFT code and BoltzTraP2 26.3.1", "known_error": "In our tests on 28 metals, its plasma frequencies missed the measured ones by 13% in the median and were mostly too high, most of all in the magnets Fe and FeSn, at 1.7 and 2.6 times the measured."}, "notes": ["BoltzTraP2 interpolated the bands from 2576 irreducible k-points. The sums over the Fermi surface are at 300 K, without spin–orbit coupling. The plasma frequency is Drude's, unscreened. All electrons are taken to have one mean free path λ, which isn't calculated. Correlations that make electrons heavier are left out."], "values": {"plasma_frequency_eV": 5.18, "rms_fermi_velocity_1e5_m_per_s": 9.14, "resistivity_times_mean_free_path_1e-16_ohm_m2": 17.9, "lowest_plasma_frequency_eV": 4.79, "highest_plasma_frequency_eV": 5.69, "resistivity_times_mean_free_path_along_best_axis_1e-16_ohm_m2": 14.6, "resistivity_times_mean_free_path_along_worst_axis_1e-16_ohm_m2": 21.3}, "structure": {"origin_choice": 2, "cell": {"a": 5.4, "b": 10.438, "c": 17.829}, "sites": [["Mg", "8a", 0.125, 0.125, 0.125], ["Ag", "32h", 0.0007, 0.002, 0.2759], ["Ga", "16g", 0.125, 0.125, 0.4019]], "relaxed_in": "r²SCAN", "starting_structure": "a calculated one from the Alexandria database"}, "ground_state": {"method": "r²SCAN", "program": "dft", "energy_above_hull_meV_per_atom": 54, "magnetic_order": "none"}, "notes_on_the_results": {"notes": ["The plasma frequency is 5.69 eV along a, 5.03 along b and 4.79 along c, with a root mean square of 5.18. On their own k-mesh, these sums have 0.22 states per eV and atom at the Fermi level.", "The resistivity times λ is 14.6 × 10⁻¹⁶ Ω m² along a, 19.3 along b and 21.3 along c, with a harmonic mean of 17.9."]}, "run_times": {"this_property": ["r²SCAN single point with band energies, 12 runs (14 atoms, 192 k-points): from 9 s (bands at 70 k-points) to 71 s (bands at 320 k-points) on 16 vCPUs, summing to 8.1 min.", "BoltzTraP2, band interpolation and Boltzmann transport, 5 runs (14 atoms, 6 bands): from 8 s (70 irreducible k-points) to 41 s (2,576 irreducible k-points) on 4 vCPUs (AMD EPYC), summing to 86 s.", "Together these used 2.3 vCPU-hours."]}}